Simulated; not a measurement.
{"formula": "Ti3Au4Sn4", "space_group": "I-42m", "property": "band gap", "method": {"name": "HSE06, without phonons or spin–orbit coupling, but for the values that name the coupling", "program": "dft", "known_error": "In our tests on 27 semiconductors to which it gave under 1 eV, HSE06 missed the measured gap by 0.2 eV on average."}, "notes": ["The change that spin–orbit coupling makes to the gap is from HSE06 made self-consistent with it.", "Coordinates of k are in the reciprocal axes of the conventional cell."], "structure": {"cell": {"a": 6.283, "c": 12.554}, "sites": [["Ti", "2a", 0, 0, 0], ["Ti", "4d", 0, 0.5, 0.25], ["Au", "8i", 0.2337, 0.2337, 0.1288], ["Sn", "4c", 0, 0.5, 0], ["Sn", "4e", 0, 0, 0.2687]], "relaxed_in": "r²SCAN", "starting_structure": "a calculated one from the Open Quantum Materials Database"}, "values": {"band_gap_eV": 0.6, "gap_type": "indirect", "valence_top_at": "zone-boundary point k = (0.5, 0.5, 0)", "conduction_bottom_at": "zone-boundary point k = (0, 0, 1)", "least_direct_gap_eV": 1.11, "least_direct_gap_at": "zone-boundary point k = (0, 0, 1)", "band_gap_with_spin_orbit_eV": 0.61, "least_direct_gap_with_spin_orbit_eV": 1.05}, "ground_state": {"method": "r²SCAN", "program": "dft", "energy_above_hull_meV_per_atom": 0, "band_gap_eV": 0.46, "band_gap_with_spin_orbit_eV": 0.42, "magnetic_order": "none"}, "run_times": {"this_property": ["HSE06 single point with band energies (11 atoms, 75 k-points, bands at 6 k-points): 46 s on 16 vCPUs (AMD EPYC).", "HSE06 single point (11 atoms, 16 k-points): 10 s on 16 vCPUs (AMD EPYC).", "HSE06+SOC single point (11 atoms, 16 k-points): 78 s on 16 vCPUs (AMD EPYC).", "Together these used 36 vCPU-minutes."]}}